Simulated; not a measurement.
{"material": "amorphous Ge₁₈Se₄₈Te₃₄", "nominal_atomic_percent": {"Ge": 18.0, "Se": 48.0, "Te": 34.0}, "how_its_cells_were_made": "A learned potential (a NEP) cooled 6 melts of about 100 atoms (starting temperature 1200 K) at 0.7 K/ps, under 0.3 GPa, and another, PET-MAD, annealed them. VASP, in r²SCAN+rVV10 without spin, then relaxed each glass's atoms and volume at 0 K. The melts were cooled under a load, which was chosen to bring six trial glasses near their measured densities. So fast a quench leaves more disorder than a real glass has, and the composition may really crystallise or unmix.", "cell": "Number 2 of 6. One cell's values scatter about the glass's.", "atoms_in_the_cell": {"Ge": 18, "Se": 48, "Te": 34}, "structure": {"method": "A learned potential's quench, last relaxed in r²SCAN+rVV10 by our DFT code.", "cubic_cell_side_angstrom": 14.88, "positions_angstrom": {"Ge": [[4.97, 7.18, 9.69], [12.89, 6.39, 0.34], [8.39, 7.04, 9.9], [1.23, 14.28, 1.3], [7.14, 14.09, 1.75], [2.07, 6.13, 10.11], [6.33, 12.29, 14.23], [1.56, 1.57, 14.12], [8.61, 1.78, 14.49], [6.45, 3.7, 4.53], [13.27, 3.44, 14.6], [0.18, 9.22, 9.3], [8.39, 4.42, 12.32], [13.25, 9.12, 5.54], [14.61, 11.99, 11.4], [6.39, 1.09, 6.98], [11.04, 11.79, 4.55], [8.29, 13.2, 5.27]], "Se": [[14.31, 1.88, 13.13], [7.52, 13.91, 7.42], [6.26, 3.41, 12.14], [14.87, 7.23, 10.62], [3.15, 6.97, 8.15], [14.31, 8.59, 3.49], [12.81, 11.4, 6.11], [11.6, 10.99, 2.37], [7.02, 1.26, 12.75], [8.99, 10.93, 5.46], [1.86, 14.04, 13.9], [6.69, 5.8, 8.8], [2.8, 9.27, 4.56], [13.38, 10.86, 9.69], [1.6, 1.71, 1.62], [8.0, 1.4, 1.9], [5.1, 13.94, 0.53], [8.11, 6.77, 12.25], [10.63, 6.6, 9.28], [7.95, 4.88, 3.2], [11.16, 7.98, 5.72], [14.55, 4.84, 1.16], [0.07, 8.36, 7.05], [11.81, 2.16, 1.1], [11.16, 6.35, 1.99], [3.29, 2.92, 13.25], [5.21, 10.23, 13.96], [1.54, 10.68, 12.17], [8.02, 9.32, 9.35], [8.4, 12.45, 0.56], [0.5, 14.14, 10.59], [2.31, 13.03, 3.02], [8.86, 4.11, 14.61], [13.77, 13.88, 1.6], [6.39, 13.43, 3.89], [4.29, 1.35, 5.79], [5.92, 9.24, 10.49], [6.01, 1.98, 9.14], [7.93, 2.59, 6.03], [13.13, 12.59, 13.18], [4.95, 5.12, 5.76], [3.85, 6.53, 11.67], [5.05, 1.94, 3.65], [10.36, 14.1, 4.51], [0.45, 3.23, 8.09], [10.06, 3.84, 10.69], [7.14, 12.82, 12.05], [12.25, 5.15, 13.28]], "Te": [[3.78, 10.03, 1.27], [9.31, 7.47, 0.58], [6.8, 7.23, 4.08], [14.15, 11.05, 2.61], [9.63, 1.45, 9.79], [2.72, 7.67, 0.42], [5.12, 6.17, 0.32], [12.83, 14.63, 7.43], [4.2, 0.5, 10.16], [8.43, 9.01, 2.62], [13.63, 14.87, 4.04], [11.92, 8.44, 12.32], [1.97, 10.92, 6.43], [13.56, 8.79, 14.49], [12.2, 0.58, 10.08], [4.06, 3.75, 0.77], [5.3, 9.89, 4.36], [5.22, 12.84, 10.35], [10.93, 0.63, 14.13], [14.81, 3.03, 4.57], [1.46, 3.62, 10.38], [4.14, 12.61, 6.68], [3.31, 5.74, 3.85], [2.4, 10.5, 9.72], [0.96, 5.59, 5.17], [1.49, 14.75, 4.71], [11.37, 3.39, 6.82], [13.25, 4.77, 8.18], [5.78, 10.41, 7.02], [12.26, 3.97, 4.26], [9.97, 10.17, 13.14], [10.93, 12.47, 11.91], [0.59, 13.95, 8.08], [11.0, 8.85, 8.12]]}}, "density": {"method": "The volume that VASP's r²SCAN+rVV10 gave after the learned potential's quench.", "known_error": "It was about 4% under the measured density in 32 chalcogenide glasses and films.", "g_per_cm3": 4.76}, "thermal_conductivity": {"method": "Calculated by the harmonic theory of Allen and Feldman, in r²SCAN+rVV10 without spin, by our plane-wave PAW DFT code. That relaxed the cell's atoms again at its volume, to 0.003 eV/Å, and found its force constants by perturbation theory, at 300 eV and Γ. They were interpolated to 4×4×4 wavevectors, with the long-ranged forces of the Born charges. A mode's diffusivity sums its couplings to the others by the heat flux, and we gave that sum's delta function a Gaussian's standard deviation of 0.33 meV, which is four spacings of the lower half of the modes. The modes have Bose–Einstein statistics, and the structure is frozen at every temperature. Anharmonicity, the long free paths of sound waves, any electrons' heat and a film's interfaces are left out.", "known_error": "It usually reads low, and it failed its check on changes. For about 35 chalcogenide glasses and films at room temperature, it gave a median of about 0.75 of the measured value, and 0.6 to 1.15 for eight in ten. Most bulk selenides read about 0.7, as did Ge₂Sb₂Te₅, the best-measured film, while one laboratory's films and two Te-rich glasses mostly read high. It followed the changes among bulk Ge–Ga–Se glasses, but among like tellurides it did worse than assuming none. Other temperatures are unchecked, and many such glasses soften or crystallise below 600 K.", "cautions": ["Some of these results are doubtful; see the notes after them."], "at_300_k_w_per_m_k": 0.12, "along_x_y_and_z_at_300_k_w_per_m_k": [0.118, 0.132, 0.111], "by_temperature_w_per_m_k": {"100 K": 0.112, "150 K": 0.117, "200 K": 0.119, "250 K": 0.12, "300 K": 0.12, "400 K": 0.121, "500 K": 0.121, "600 K": 0.121}, "notes_on_the_results": {"cautions": ["In this cell, some interpolated modes away from Γ are imaginary, and are left out."]}}, "dielectric_response": {"method": "Perturbation theory in r²SCAN+rVV10 by our DFT code, on one shifted k-point, with the ions' part from the harmonic modes at Γ. One soft mode can dominate that part in a cell.", "known_error": "These weren't checked against measurements, and defect levels in a quenched cell's gap can inflate them. In 99 chalcogenide cells the electronic constant was a median 6% above that of a method in VASP, and the static one 9%. In this cell, the program warned that the k-points may be too few for this response.", "electronic_dielectric_constant": 9.04, "static_dielectric_constant": 12.9, "mean_born_charges_e": {"Ge": 2.45, "Se": -1.16, "Te": 0.35}}, "run_times": ["r²SCAN+rVV10 relaxation, perturbation theory with a field and Allen–Feldman sums in our DFT code (100 atoms): 2,756 s on 16 vCPUs (AMD EPYC)."]}